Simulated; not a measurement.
{"formula": "ZnAuF5", "space_group": "P-1", "property": "electronic permittivity and Born charges", "method": {"name": "HSE06 perturbation theory, with the ions held, on the structure from r²SCAN", "program": "dft", "known_error": "In our tests of HSE06 on 19 crystals without moments, the electronic permittivity was typically 2% from the measured one, and at worst 35% too low."}, "notes": ["The indices and the reflectance, at normal incidence, hold well below the gap and above the vibrations, and the polarisability is by Clausius and Mossotti's relation. A single permittivity is a mean over directions, and the single index and the reflectance follow from the mean electronic permittivity. The principal indices are listed lowest first, and the birefringence is their spread.", "Tensors have x along a and y in the plane of a and b, and a Born tensor is that of the atom at its site's listed position, with a row for each direction of the field. An element's sites are numbered in the structure's order.", "The structure's stability wasn't tested in HSE06.", "The values leave out spin–orbit coupling.", "The remaining notes are on the crystal's structure and ground state.", "In our tests on compounds of Rh, Ir, Pd, Pt or Au with oxygen or a halogen, the gap in r²SCAN was typically 30 to 50% narrower than HSE06's, which may itself be too wide."], "structure": {"cell": {"a": 3.826, "b": 4.987, "c": 5.479, "alpha": 91.11, "beta": 98.07, "gamma": 109.31}, "sites": [["Zn", "1a", 0, 0, 0], ["Au", "1g", 0, 0.5, 0.5], ["F", "1d", 0.5, 0, 0], ["F", "2i", 0.1414, 0.3699, 0.8165], ["F", "2i", 0.1875, 0.2345, 0.3429]], "relaxed_in": "r²SCAN", "starting_structure": "a calculated one, made by putting other elements into a structure from the Materials Project or the Crystallography Open Database and relaxing it with the learned potential PET-OMat"}, "values": {"electronic_permittivity": 2.59, "refractive_index": 1.61, "principal_refractive_indices": [1.458, 1.672, 1.684], "birefringence": 0.226, "reflectance_below_the_gap": 0.054, "electronic_polarisability_Å3_per_formula_unit": 8.04, "electronic_permittivity_tensor": [[2.48, -0.33, -0.06], [-0.33, 2.48, -0.09], [-0.06, -0.09, 2.8]], "born_charges_e": [{"site": "Zn", "mean": 2.55, "tensor": [[2.39, -0.29, -0.26], [0, 2.56, 0.2], [-0.03, -0.35, 2.71]]}, {"site": "Au", "mean": 2.4, "tensor": [[2.23, -0.9, 0.03], [-1.03, 2.01, -0.37], [-0.17, 0.02, 2.94]]}, {"site": "F1", "mean": -1.15, "tensor": [[-1.74, 0.05, 0.06], [0.04, -0.82, -0.1], [-0.01, 0.04, -0.9]]}, {"site": "F2", "mean": -0.94, "tensor": [[-0.46, 0.14, -0.25], [0.12, -0.91, 0.68], [-0.22, 0.68, -1.45]]}, {"site": "F3", "mean": -0.96, "tensor": [[-0.98, 0.44, 0.34], [0.38, -0.96, -0.55], [0.33, -0.54, -0.93]]}]}, "ground_state": {"method": "r²SCAN", "program": "dft", "energy_above_hull_meV_per_atom": 11, "magnetic_order": "none"}, "run_times": {"this_property": ["HSE06 single point (7 atoms, 48 k-points): 9 s on 16 vCPUs (AMD EPYC).", "HSE06 DFPT permittivity and Born charges with their ground state (7 atoms, 48 k-points, further k-points of its own for the field's response): 39 s on 16 vCPUs (AMD EPYC).", "Together these used 13 vCPU-minutes."]}}